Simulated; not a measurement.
{"formula": "NiPt3Si4", "space_group": "P2_1/m", "property": "dilute substitutional solute", "of": {"solute": "Sr"}, "method": {"name": "r²SCAN supercell, relaxed in a fixed cell and corrected for its strain", "program": "dft", "known_error": "In pure non-magnetic metals, plain r²SCAN missed 22 measured heats of solution by 0.13 eV on average and up to 0.5, 32 changes of volume by 0.6 Å³ and up to 3.8, with transition metals' the worst, and 18 bindings with a vacancy by 0.07 eV and up to 0.2, and all three heats at saturation were 0.3 to 0.7 eV too high; no compound was checked."}, "notes": ["One atom of Sr took the place of one of Si or Pt or Ni in a supercell of 96 atoms that repeats every 11.0 Å, and the atoms were relaxed in the fixed cell. Each of eight unlike sites was calculated.", "No site between the atoms was calculated. Each relaxation kept its starting symmetry, so a lower form with less would have been missed. Zero-point motion and the entropy of vibrations are left out.", "An element's sites are numbered in the order in which the structure lists them.", "The values leave out spin–orbit coupling."], "structure": {"cell": {"a": 5.475, "b": 3.542, "c": 11.809, "beta": 90.08}, "sites": [["Ni", "2e", 0.002, 0.25, 0.3491], ["Pt", "2e", 0.5013, 0.25, 0.9006], ["Pt", "2e", 0.503, 0.25, 0.4035], ["Pt", "2e", 0.9995, 0.25, 0.841], ["Si", "2e", 0.306, 0.25, 0.7001], ["Si", "2e", 0.3152, 0.25, 0.217], ["Si", "2e", 0.82, 0.25, 0.0419], ["Si", "2e", 0.8422, 0.25, 0.5395]], "relaxed_in": "r²SCAN", "starting_structure": "an ordered model of a disordered alloy, made by putting other elements into a structure from the Materials Project or the Crystallography Open Database and relaxing it with the learned potential PET-OMat"}, "values": {"replaces": "Si", "site": ["Si", "2e", 0.8422, 0.25, 0.5395], "heat_of_solution_from_its_element_eV": 0.97, "chemical_potential_of_the_replaced_atom_for_that_heat_from_its_element_eV": -0.37, "heat_of_solution_at_saturation_eV": 3.32, "change_of_volume_Å3_per_solute_atom": 16.1}, "ground_state": {"method": "r²SCAN", "program": "dft", "energy_above_hull_meV_per_atom": 5, "magnetic_order": "none"}, "notes_on_the_results": {"notes": ["Its heat of solution on Si4 is 0.97 eV, counted from fcc Sr (space group Fm-3m, ferromagnetic in r²SCAN, unlike the real metal; the moments lower it by about 8 meV per atom). That is for the growth of the host that favours the solute most, with a chemical potential, counted from the element at 0 K, of −0.37 eV for Si, in equilibrium with solid PtSi from the Materials Project and solid Ni₂Si from the Materials Project. It would be 1.40 eV on Si1, 1.50 eV on Si3, 1.74 eV on Si2, 2.70 eV on Pt1, 3.00 eV on Pt3, 3.06 eV on Ni and 3.92 eV on Pt2, in the growth that favours each. So those differences aren't site preferences. In a growth in which the host is poorest in Si, the Sr prefers the site of Si4 to that of Pt1 by 2.03 eV. In a growth in which the host is poorest in Pt, the Sr prefers the site of Si4 to that of Pt1 by 1.44 eV. In a growth in which the host is poorest in Ni, the Sr prefers the site of Si4 to that of Pt1 by 1.44 eV. At saturation the heat on Si4 is 3.32 eV, with chemical potentials, counted from the elements at 0 K, of −2.35 eV for Sr and −0.37 eV for Si, in equilibrium with solid PtSi from the Materials Project, solid SrPt₄Si₄ from OQMD and solid Ni₂Si from the Materials Project. That heat depends on how stable solid SrPt₄Si₄ really is, for which only a predicted structure was used. The higher that is, the less dissolves.", "Relaxing moves the nearest atoms: 3 Ni by 0.10 to 0.50 Å outwards; 3 Pt by 0.15 Å outwards on average; 2 Si by 0.20 Å outwards on average. By the cell's stress and the host's bulk modulus, each atom of Sr would swell the crystal by 16.1 Å³, or 113% of a mean atom's volume. For the fixed cell's strain, 0.08 eV has been taken off its energy there. For so large a misfit, larger cells changed the heats by up to 0.2 eV in our tests. No moment was put on the solute."]}, "run_times": {"this_property": ["Choice of a supercell: 2 s on 16 vCPUs (Intel Xeon).", "r²SCAN single point, 19 runs: from 23 s (16 atoms, 648 k-points) to 7.8 min (96 atoms, 108 k-points) on 16 vCPUs (AMD EPYC), summing to 75 min.", "r²SCAN relaxation in a fixed cell, 16 runs (96 atoms, 12 k-points): from 88 s (5 steps) to 4.0 min (13 steps) on 16 vCPUs (AMD EPYC), summing to 36 min.", "Together these used 30 vCPU-hours.", "Its runs, timed or not, include those on the perfect crystal, but not any shared ones behind its elements' energies and its competing phases."]}}